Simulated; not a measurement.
{"property": "formation energy and charge levels of a defect in a 2D semiconductor or insulator", "host": "monolayer SnS (puckered)", "formula": "SnS", "defect": "In on a site of Sn beside a vacancy on a site of S across the layer", "symbol": "In_Sn–v_S(across)", "series": ["Atoms on a site of Sn, beside a vacancy on a site of S across the layer, in monolayer SnS, with what is put in changing", "Monolayers with In on the site of a cation beside a vacancy on the site of an anion across the layer, with the host changing"], "method": "Plane-wave PAW DFT in our DFT code, on a free-standing monolayer that repeats only in its plane, with no symmetry and no vibrations. r²SCAN+rVV10 made 83 rough relaxations in a cell of 48 sites at one k-point, from different sites, remade bonds, random moves and net spins, and from the lowest neutral shapes among 120 relaxations in a learned potential. The search had no starts from the learned potential PET-MAD. In 3,051 other cases its starts gave a neutral form over 0.1 eV (4% of a typical gap) below the other first starts' in 1.0%, and such a form of another defect in 2.4%. That test covered only neutral states. r²SCAN+rVV10 relaxed the lowest few at each charge in the main cell of 100 sites at Γ, and HSE06, which has no dispersion here, relaxed the lowest few of those, and each charge's shape at the next. r²SCAN+rVV10 also tried HSE06's lowest. rev-vdW-DF2 relaxed only r²SCAN+rVV10's lowest, or failing that HSE06's. Each of these three functionals has its own lattice, which is held. Forces were brought under 0.025 eV/Å. The charges from −2 to +2 were tried. The screened hybrid is a single point on HSE06's structure. It is r²SCAN with a share of exact exchange that follows the sheet's calculated screening, from 10% at short range to 100% at long range. Spin–orbit coupling is only in the values that name it, which are single points with any moment along the normal. Each listed charge's lowest state in the main cell was tested by our DFT code's search for lower electronic states. A charged cell is corrected to a lone defect by our own form of the dielectric-slab correction (after Komsa and others, Phys. Rev. X 4, 031044), with r²SCAN+rVV10's static polarisabilities and the far atoms' potentials.", "lab_check_and_known_error": "This kind missed its lab check for levels, sites and ionisation energies, and passed it for the type of doping. The levels were measured by tunnelling in Mo and W dichalcogenides on substrates, while these sheets are free, and are themselves uncertain by 0.1 to 0.35 eV. With spin–orbit shifts added, HSE06's one-electron levels missed 21 measured depths by 0.30 eV on average (14% of the gap, against a mark of 10%), mostly by being shallower, and ordered 87% of clearly different pairs rightly. Its charge transition levels missed 12 by 0.29 eV (15%), the screened hybrid's by 0.27 (14%), and both ordered only 55% rightly. HSE06 had the measured type of doping in 24 of 26 cases, and the site, shape or spin in 10 of 14, some of them measured on thicker crystals, and two hosts' ionisation energies missed by 3% on average. Before doubtful measurements were set aside those were 25 of 29, 10 of 15 and, for three hosts, 6%. No formation energy was checked against a measurement. In r²SCAN+rVV10, and mostly in Mo and W dichalcogenides, a cell about twice as large moved formation energies and levels by 0.02 eV on average (under 1% of the mean energy or gap), though a shallow carrier's can move by 0.2. In that functional VASP repeated 49 formation energies to 0.02 eV on average (0.7% of their mean size), and 99 levels to under 0.01 eV (0.3% of the gap). In 59 cases from across this kind, a search with three times the starts found an HSE06 state that was over 0.1 eV lower (4% of a typical gap) at 10 of 195 charges, by up to 0.85 eV, though at none in a Mo or W dichalcogenide.", "definitions": "A defect counts as named while its guests stay near their sites and no other atom leaves its own by most of a bond. Other defects of the same atoms, such as swaps, weren't searched in full. Charge transition levels are thermodynamic, between the lowest shapes and spins found at each charge, and include the weakly screened energy of charging a sheet in vacuum. Of the band gaps, only the screened hybrid's and G₀W₀'s have that energy too, so a level just beyond another method's edge (a negative depth) can be inside a free sheet's gap. The screened hybrid's depths can be a few tenths of an eV too large, as its gap is mostly wider than G₀W₀'s and lacks spin–orbit coupling. A substrate or a dielectric would narrow the gap, and make donors and acceptors shallower. A carrier spreads over the cell if its mean weight on the outer half of the atoms is over 60% of that on all. A charge that is only such a carrier isn't counted, and a method that doesn't hold a charge has no value for its levels. A defect that is positive at mid-gap acts as a donor, and one that is negative as an acceptor, while a neutral one may still be a deep trap. There two charges are given where a level lies within 0.1 eV, and a neutral defect's spread carrier counts as given up. The screening length is 2π times the in-plane polarisability. One-electron levels are Kohn–Sham eigenvalues above that method's valence band, aligned by the far atoms with no charge correction. They're among the ten bands on either side of the last filled one, less those that spread over the cell. Without spin or spin–orbit coupling each holds two electrons. HSE06's solid reservoirs have r²SCAN+rVV10's cells, which are scaled to its own minimum unless they hold layers, chains or molecules. In a limit that is rich in one of the host's elements, the monolayer sets the other's, and no further compound is considered. A method in which the monolayer is unstable against its elements has no such limits. Heights count from the bent sheet, and nearest atoms are in Å from the defect's middle, with z along the normal. Moments are Hirshfeld's. A small v is a vacancy.", "notes": ["In_Sn–v_S(across)(+2) fits the model of its charge poorly, so its correction is less sure.", "In_Sn–v_S(across)(0) is counted, in r²SCAN+rVV10 and the runs that start from it, with another shape. There: One In lies 1.09 Å inwards and 0.25 Å sideways from a site of S, with 2 S at 2.62 and 2.94 Å and 2 Sn at 3.03 and 3.14 Å. A site of Sn is empty, and around it S–S is 3.73 Å, against 3.96 Å in the perfect sheet. The two sites are 2.57 Å apart. The sheet bends by 0.2 Å across the cell.", "In_Sn–v_S(across)(0) ended with another shape in rev-vdW-DF2 than it started with.", "In_Sn–v_S(across)(-2) bends or strains the whole cell, so its energy depends on the cell's size.", "In_Sn–v_S(across)(-2) fits the model of its charge poorly, so its correction is less sure.", "In the screened hybrid the charge +2 isn't listed as stable, since it's the lowest only at Fermi levels where the perfect sheet itself traps carriers, or within 0.05 eV of those.", "In the screened hybrid the charge -2 is stable over less than 0.15 eV, which is within the method's error."], "host_values": {"lattice_constants_Å": {"HSE06": [3.965, 4.439], "r²SCAN+rVV10": [3.959, 4.353], "rev-vdW-DF2": [4.053, 4.243]}, "bonds_in_HSE06_Å": {"Sn–S": [2.57, 2.66]}, "band_gap_eV": {"HSE06": 2.23, "screened hybrid": 3.08, "r²SCAN+rVV10": 1.87, "rev-vdW-DF2": 1.51, "r²SCAN+rVV10 with spin–orbit coupling": 1.79, "G₀W₀ from r²SCAN, on HSE06's structure": 3.07}, "valence_band_from_the_vacuum_eV": {"HSE06": -5.21, "screened hybrid": -5.67, "r²SCAN+rVV10": -4.95, "rev-vdW-DF2": -4.79, "r²SCAN+rVV10 with spin–orbit coupling": -4.96}, "static_screening_length_in_r²SCAN+rVV10_Å": 79.6, "carriers_trapped_by_the_perfect_sheet": {"about": "In the same cells and methods, the sheet with no defect was searched for a pair of holes or of electrons that traps itself, from joined atoms and broken bonds, and in HSE06 for a single carrier, from a few distortions. A positive depth means that they are lower trapped than in the band, and a negative one that the state is metastable. No barrier to trapping was calculated, and none of this was checked against a measurement.", "states": [{"carriers": "an electron", "structure_in_HSE06": "Of the host's atoms, these have drawn together: S–Sn from 3.37 to 2.67 Å. Of the host's atoms, these have drawn apart: S–Sn from 2.66 to 3.12 Å, S–Sn from 2.66 to 3.15 Å and S–Sn from 2.66 to 3.26 Å. The sheet bends by 0.3 Å across the cell. The largest moment is 0.31 μB, on Sn.", "transition": "(0/-1)", "below_the_conduction_band_eV": {"HSE06": -0.44, "screened hybrid": -0.01}}, {"carriers": "two electrons", "structure_in_HSE06": "Of the host's atoms, these have drawn together: S–Sn from 3.37 to 2.61 Å, S–Sn from 3.37 to 2.69 Å, S–Sn from 3.37 to 2.75 Å and Sn–Sn from 4.16 to 3.01 Å. Of the host's atoms, these have drawn apart: S–Sn from 2.66 to 3.18 Å, S–Sn from 2.66 to 3.24 Å and S–Sn from 2.66 to 3.52 Å. The sheet bends by 0.4 Å across the cell.", "transition": "(0/-2)", "below_the_conduction_band_eV": {"HSE06": -0.16, "screened hybrid": 0.28, "r²SCAN+rVV10": -0.3}}, {"carriers": "a hole", "structure_in_HSE06": "No bond is made or broken. The sheet bends by 0.2 Å across the cell. The largest moment is 0.32 μB, on Sn.", "transition": "(+1/0)", "above_the_valence_band_eV": {"HSE06": -0.15, "screened hybrid": 0.23}}, {"carriers": "two holes", "structure_in_HSE06": "Of the host's atoms, these have drawn together: S–Sn from 3.37 to 2.60 Å (×2). Of the host's atoms, these have drawn apart: S–Sn from 2.66 to 3.47 Å (×2). The sheet bends by 0.5 Å across the cell.", "transition": "(+2/0)", "above_the_valence_band_eV": {"HSE06": -0.08, "screened hybrid": 0.26, "r²SCAN+rVV10": -0.36}}]}, "formation_energy_eV_per_formula_unit": {"HSE06": -0.82, "r²SCAN+rVV10": -0.77, "rev-vdW-DF2": -0.83}}, "formation_energy_when_neutral_eV": {"caution": "Some of these results are doubtful; see the notes after them.", "from solid In (I4/mmm), α-Sn and α-S": {"HSE06": 2.25, "r²SCAN+rVV10": 2.33, "rev-vdW-DF2": 2.2}, "on the two limits": "They are lower bounds, since a guest's own compounds with the host's elements may form first, which can raise them by several eV.", "Sn-rich, with In from solid In (I4/mmm)": {"HSE06": 1.43, "r²SCAN+rVV10": 1.56, "rev-vdW-DF2": 1.37}, "S-rich, with In from solid In (I4/mmm)": {"HSE06": 1.43, "r²SCAN+rVV10": 1.56, "rev-vdW-DF2": 1.37}, "notes_on_the_results": {"caution": ["At the charge 0, r²SCAN+rVV10 has another shape or spin than HSE06, and rev-vdW-DF2 starts from that."]}}, "energy_to_part_it_into_its_two_neutral_defects_eV": {"HSE06": 0.43, "r²SCAN+rVV10": 0.34, "rev-vdW-DF2": 0.42}, "charge_with_the_Fermi_level_at_mid_gap": {"HSE06": "+1", "screened hybrid": "+1", "r²SCAN+rVV10": "+1", "rev-vdW-DF2": "+1"}, "charges_stable_within_the_gap": {"HSE06": [1, 0, -1], "screened hybrid": [1, 0, -1, -2]}, "charge_transition_levels": [{"transition": "(+2/+1)", "from_the_vacuum_eV": {"HSE06": -5.47, "screened hybrid": -5.49, "r²SCAN+rVV10": -5.45, "r²SCAN+rVV10 with spin–orbit coupling": -5.46}, "above_the_valence_band_eV": {"HSE06": -0.26, "screened hybrid": 0.18, "r²SCAN+rVV10": -0.5, "r²SCAN+rVV10 with spin–orbit coupling": -0.5}, "below_the_conduction_band_eV": {"HSE06": 2.49, "screened hybrid": 2.9, "r²SCAN+rVV10": 2.37, "r²SCAN+rVV10 with spin–orbit coupling": 2.28}, "notes_on_the_results": {"caution": ["In HSE06 and the screened hybrid the perfect sheet's own level for trapped holes is deeper than this one or within 0.2 eV of it, so in this step the defect holds them little better, if at all."]}}, {"transition": "(+1/0)", "caution": "Some of these results are doubtful; see the notes after them.", "from_the_vacuum_eV": {"HSE06": -3.7, "screened hybrid": -3.8, "r²SCAN+rVV10": -3.71, "rev-vdW-DF2": -3.7, "r²SCAN+rVV10 with spin–orbit coupling": -3.74}, "above_the_valence_band_eV": {"HSE06": 1.51, "screened hybrid": 1.88, "r²SCAN+rVV10": 1.24, "rev-vdW-DF2": 1.09, "r²SCAN+rVV10 with spin–orbit coupling": 1.22}, "below_the_conduction_band_eV": {"HSE06": 0.72, "screened hybrid": 1.21, "r²SCAN+rVV10": 0.63, "rev-vdW-DF2": 0.41, "r²SCAN+rVV10 with spin–orbit coupling": 0.56}, "notes_on_the_results": {"caution": ["At the charge 0, r²SCAN+rVV10 has another shape or spin than HSE06, and rev-vdW-DF2 starts from that."]}}, {"transition": "(0/-1)", "caution": "Some of these results are doubtful; see the notes after them.", "from_the_vacuum_eV": {"HSE06": -3.63, "screened hybrid": -3.67, "r²SCAN+rVV10": -3.66, "rev-vdW-DF2": -3.72, "r²SCAN+rVV10 with spin–orbit coupling": -3.66}, "above_the_valence_band_eV": {"HSE06": 1.58, "screened hybrid": 2.0, "r²SCAN+rVV10": 1.3, "rev-vdW-DF2": 1.07, "r²SCAN+rVV10 with spin–orbit coupling": 1.3}, "below_the_conduction_band_eV": {"HSE06": 0.66, "screened hybrid": 1.08, "r²SCAN+rVV10": 0.57, "rev-vdW-DF2": 0.43, "r²SCAN+rVV10 with spin–orbit coupling": 0.49}, "notes_on_the_results": {"caution": ["At the charge 0, r²SCAN+rVV10 has another shape or spin than HSE06, and rev-vdW-DF2 starts from that."]}}, {"transition": "(-1/-2)", "from_the_vacuum_eV": {"HSE06": -2.82, "screened hybrid": -2.94, "r²SCAN+rVV10": -2.87, "rev-vdW-DF2": -2.83, "r²SCAN+rVV10 with spin–orbit coupling": -2.89}, "above_the_valence_band_eV": {"HSE06": 2.39, "screened hybrid": 2.73, "r²SCAN+rVV10": 2.09, "rev-vdW-DF2": 1.96, "r²SCAN+rVV10 with spin–orbit coupling": 2.07}, "below_the_conduction_band_eV": {"HSE06": -0.16, "screened hybrid": 0.35, "r²SCAN+rVV10": -0.22, "rev-vdW-DF2": -0.45, "r²SCAN+rVV10 with spin–orbit coupling": -0.29}, "notes_on_the_results": {"caution": ["In HSE06 and the screened hybrid the perfect sheet's own level for trapped electrons is deeper than this one or within 0.2 eV of it, so in this step the defect holds them little better, if at all."]}}], "agreement_of_the_methods": "HSE06, r²SCAN+rVV10 and rev-vdW-DF2 agree on the sign of the formation energy from the elements, and span 0.13 eV, or 6% of the largest. HSE06, screened hybrid, r²SCAN+rVV10 and rev-vdW-DF2 agree on its charge at mid-gap. From the vacuum, the 3 functionals' (+2/+1) levels span 0.04 eV, or 2% of HSE06's gap. From the vacuum, the 4 functionals' (+1/0) levels span 0.10 eV, or 4% of HSE06's gap. From the vacuum, the 4 functionals' (0/-1) levels span 0.09 eV, or 4% of HSE06's gap. From the vacuum, the 4 functionals' (-1/-2) levels span 0.12 eV, or 5% of HSE06's gap.", "states": [{"charge": 2, "method": "HSE06", "net_spin_μB": 1, "structure": "One In lies 1.05 Å inwards and 0.16 Å sideways from a site of Sn, with 3 S at 2.56 (×2) and 2.59 Å. A site of S is empty, and around it Sn–Sn is 4.26 Å, against 3.96 Å in the perfect sheet. The two sites are 2.57 Å apart. Of the host's atoms, these have drawn together: S–Sn from 3.37 to 2.63 Å and S–Sn from 3.37 to 2.72 Å. Of the host's atoms, these have drawn apart: S–Sn from 2.66 to 3.21 Å, S–Sn from 2.66 to 3.34 Å and S–Sn from 2.66 to 3.67 Å. The sheet bends by 0.2 Å across the cell.", "largest_moments_μB": ["In 0.32", "S 0.14", "S 0.13", "Sn 0.11", "S 0.05"], "Bader_charges_e": ["In +0.95"], "one_electron_levels_in_the_gap_eV": {"HSE06": ["0.22: up, filled, 49% on S, 27% on Sn, 25% on In", "1.14: down, empty, 42% on S, 30% on Sn, 28% on In"], "r²SCAN+rVV10 with spin–orbit coupling": ["0.09: filled", "0.60: empty"]}, "charge_correction_eV": 1.94, "nearest_atoms": ["In 0.00 -0.16 0.38", "S 1.87 -1.80 1.04", "S -1.90 -1.82 0.78", "S -1.46 1.89 1.00", "Sn 2.12 2.08 -1.22", "Sn -2.13 2.21 -1.52", "S 2.07 2.35 1.32", "Sn 2.01 -2.54 -1.47", "Sn -1.98 -2.64 -1.68", "Sn -3.94 -0.19 1.30"], "next_states_found": [{"higher_by_eV": {"HSE06": 0.08}, "net_spin_μB": 1, "structure": "One In lies 0.26 Å outwards and 0.15 Å sideways from a site of Sn, with 3 S at 2.58 (×2) and 2.63 Å. A site of S is empty, and around it Sn–Sn is 4.41 Å, against 3.96 Å in the perfect sheet. The two sites are 2.57 Å apart. Of the host's atoms, these have drawn together: S–Sn from 3.37 to 2.66 Å, S–Sn from 3.37 to 2.70 Å and S–Sn from 3.37 to 2.75 Å. Of the host's atoms, these have drawn apart: S–Sn from 2.66 to 3.26 Å, S–Sn from 2.66 to 3.38 Å and S–Sn from 2.66 to 3.85 Å."}, {"higher_by_eV": {"HSE06": 0.1}, "net_spin_μB": 1, "structure": "One In lies 0.93 Å inwards and 0.34 Å sideways from a site of Sn, with 3 S at 2.59 (×2) and 2.95 Å. A site of S is empty, and around it Sn–Sn is 4.34 Å, against 3.96 Å in the perfect sheet. The two sites are 2.57 Å apart. Of the host's atoms, these have drawn together: S–Sn from 3.37 to 2.73 Å (×2)."}]}, {"charge": 1, "method": "HSE06", "net_spin_μB": 0, "structure": "One In lies 1.16 Å inwards and 0.34 Å sideways from a site of S, with 2 S at 2.69 Å. From it, that site's other neighbours are 2 Sn at 3.44 and 3.48 Å. A site of Sn is empty, and around it S–S is 3.75 Å, against 3.96 Å in the perfect sheet. The two sites are 2.57 Å apart. The sheet bends by 0.2 Å across the cell.", "Bader_charges_e": ["In +0.64"], "one_electron_levels_in_the_gap_eV": {"HSE06": [], "r²SCAN+rVV10 with spin–orbit coupling": []}, "charge_correction_eV": 0.49, "nearest_atoms": ["In 0.01 -0.07 0.09", "S -1.88 -1.79 0.92", "S 1.88 -1.80 0.93", "Sn 2.08 2.32 -1.27", "Sn -2.10 2.34 -1.29", "S -1.94 2.49 1.25", "S 1.94 2.50 1.27", "Sn -1.99 -2.48 -1.57", "Sn 1.99 -2.48 -1.56", "Sn -3.90 -0.18 1.40", "Sn 3.90 -0.19 1.42", "S 3.93 0.47 -1.09", "S -3.94 0.48 -1.10"], "next_states_found": [{"higher_by_eV": {"HSE06": 0.04}, "net_spin_μB": 0, "structure": "One In lies 1.27 Å inwards and 0.16 Å sideways from a site of Sn, with 2 S at 2.57 and 2.67 Å and 1 Sn at 3.08 Å. From it, that site's other neighbours are 1 S at 3.27 Å. A site of S is empty, and around it Sn–Sn is 4.17 Å, against 3.96 Å in the perfect sheet. The two sites are 2.57 Å apart. Of the host's atoms, these have drawn together: S–Sn from 3.37 to 2.59 Å, S–Sn from 3.37 to 2.66 Å, S–Sn from 3.37 to 2.68 Å, S–Sn from 3.37 to 2.71 Å and S–Sn from 3.37 to 2.73 Å, among others. Of the host's atoms, these have drawn apart: S–Sn from 2.66 to 3.31 Å (×2), S–Sn from 2.66 to 3.36 Å, S–Sn from 2.66 to 3.41 Å (×2) and S–Sn from 2.66 to 3.50 Å. The sheet bends by 0.2 Å across the cell."}, {"higher_by_eV": {"HSE06": 0.07}, "net_spin_μB": 0, "structure": "One In lies 0.95 Å outwards and 0.28 Å sideways from a site of Sn, with 2 S at 2.81 Å. A site of S is empty, and around it Sn–Sn is 4.39 Å, against 3.96 Å in the perfect sheet. The two sites are 2.57 Å apart. Of the host's atoms, these have drawn together: S–Sn from 3.37 to 2.74 Å (×2). The sheet bends by 0.2 Å across the cell."}]}, {"charge": 0, "method": "HSE06", "net_spin_μB": 1, "structure": "One In lies 0.09 Å outwards and 0.12 Å sideways from a site of Sn, with 2 S at 2.82 and 2.92 Å and 1 Sn at 3.32 Å. A site of S is empty, and around it Sn–Sn is 3.84 Å, against 3.96 Å in the perfect sheet. The two sites are 2.57 Å apart. Of the host's atoms, these have drawn together: S–Sn from 3.37 to 2.78 Å. The sheet bends by 0.3 Å across the cell.", "largest_moments_μB": ["Sn 0.45", "In 0.28"], "Bader_charges_e": ["In +0.53"], "one_electron_levels_in_the_gap_eV": {"HSE06": ["0.91: up, filled, 52% on Sn, 28% on In, 20% on S", "0.14: down, filled, 58% on S, 28% on Sn, 14% on In", "1.97: down, empty, 57% on Sn, 24% on S, 19% on In"], "r²SCAN+rVV10 with spin–orbit coupling": ["1.00: filled", "1.61: empty"]}, "nearest_atoms": ["In 0.06 -0.23 1.74", "Sn 1.51 1.48 -0.71", "S -2.07 -1.97 1.12", "S 2.05 -2.33 1.40", "Sn -2.22 2.30 -1.19", "Sn -2.01 -2.46 -1.36", "S -2.00 2.46 1.33", "Sn 1.93 -2.48 -1.13", "S 1.96 2.60 1.55", "S 3.78 0.20 -0.68", "Sn 3.91 -0.50 1.79", "Sn -4.01 -0.27 1.53"], "next_states_found": [{"higher_by_eV": {"HSE06": 0.0}, "net_spin_μB": 1, "structure": "One In lies 0.78 Å outwards and 0.15 Å sideways from a site of Sn, with 2 S at 2.82 Å. A site of S is empty, and around it Sn–Sn is 3.55 Å, against 3.96 Å in the perfect sheet. The two sites are 2.57 Å apart. The sheet bends by 0.2 Å across the cell."}, {"higher_by_eV": {"HSE06": 0.03}, "net_spin_μB": 1, "structure": "One In lies 0.50 Å inwards and 0.11 Å sideways from a site of Sn, with 2 S at 2.80 Å. A site of S is empty, and around it Sn–Sn is 3.60 Å, against 3.96 Å in the perfect sheet. The two sites are 2.57 Å apart. The sheet bends by 0.3 Å across the cell."}]}, {"charge": -1, "method": "HSE06", "net_spin_μB": 0, "structure": "One In lies 0.08 Å outwards and 0.19 Å sideways from a site of Sn, with 2 S at 2.98 Å. A site of S is empty, and around it Sn–Sn is 3.33 Å, against 3.96 Å in the perfect sheet. The two sites are 2.57 Å apart. The sheet bends by 0.3 Å across the cell.", "Bader_charges_e": ["In +0.48"], "one_electron_levels_in_the_gap_eV": {"HSE06": ["1.03: filled, 63% on Sn, 20% on S, 17% on In"], "r²SCAN+rVV10 with spin–orbit coupling": ["0.13 (×2): filled", "0.81 (×2): filled"]}, "charge_correction_eV": 0.52, "nearest_atoms": ["In 0.00 -0.14 1.75", "Sn 1.66 1.63 -1.11", "Sn -1.66 1.63 -1.11", "S -2.05 -2.27 1.34", "S 2.05 -2.27 1.34", "S 1.98 2.40 1.31", "S -1.98 2.40 1.31", "Sn 1.95 -2.51 -1.17", "Sn -1.95 -2.51 -1.17", "S -3.85 0.05 -0.83", "S 3.85 0.05 -0.82", "Sn 3.95 -0.51 1.67", "Sn -3.95 -0.51 1.67"]}, {"charge": -2, "method": "HSE06", "net_spin_μB": 1, "structure": "One Sn lies 0.06 Å inwards and 1.28 Å sideways from a site of Sn, with 1 S at 2.63 Å and 2 Sn at 3.14 and 3.18 Å. From it, that site's other neighbours are 1 S at 3.10 Å. One In lies 0.10 Å outwards and 0.11 Å sideways from a site of Sn, with 2 S at 2.90 and 3.03 Å and 1 Sn at 3.42 Å. A site of S is empty. Of the host's atoms, these have drawn together: S–Sn from 3.37 to 2.78 Å and S–Sn from 3.37 to 2.79 Å. Of the host's atoms, these have drawn apart: S–Sn from 2.66 to 3.40 Å. The sheet bends by 0.2 Å across the cell.", "largest_moments_μB": ["Sn 0.39", "Sn 0.19", "Sn 0.12"], "Bader_charges_e": ["Sn +0.34", "In +0.47"], "one_electron_levels_in_the_gap_eV": {"HSE06": ["0.70: up, filled, 63% on Sn, 19% on S, 18% on In", "0.99: up, filled, 71% on Sn, 27% on S", "0.86: down, filled, 62% on Sn, 20% on In, 18% on S", "1.85: down, empty, 72% on Sn, 26% on S"], "r²SCAN+rVV10 with spin–orbit coupling": ["0.14: filled", "0.56: filled", "0.69: filled", "0.83: filled", "1.44: empty"]}, "charge_correction_eV": 2.04, "nearest_atoms": ["Sn 0.38 0.24 -1.32", "In -0.71 -0.98 1.68", "S 1.06 1.51 0.88", "Sn -2.69 1.09 -1.23", "S -2.98 -2.77 1.33", "Sn 0.95 -2.85 -1.14", "S 3.26 -0.84 -0.95", "S 1.45 -3.08 1.34", "Sn -2.83 -3.04 -1.17", "S 3.10 3.91 -1.22", "S -0.86 3.88 -1.07", "S -2.83 1.74 1.21", "Sn 2.98 3.29 1.25", "Sn 5.00 1.01 -1.46"], "next_states_found": [{"higher_by_eV": {"HSE06": 0.05}, "net_spin_μB": 1, "structure": "One Sn lies 0.38 Å outwards and 1.20 Å sideways from a site of S, with 1 S at 2.64 Å and 2 Sn at 3.05 and 3.27 Å. One In lies 0.11 Å outwards and 0.15 Å sideways from a site of Sn, with 3 S at 2.97, 3.03 and 3.12 Å and 1 Sn at 3.41 Å. A site of Sn is empty, and around it S–S is 3.76 Å, against 3.66 Å in the perfect sheet. The sheet bends by 0.3 Å across the cell."}]}], "lowest_neutral_shapes_of_the_search": [{"method": "r²SCAN+rVV10, roughly, in the small cell", "above_the_lowest_eV": 0.0, "net_spin_μB": 1, "structure": "One In lies 1.09 Å inwards and 0.24 Å sideways from a site of S, with 1 S at 2.61 Å and 2 Sn at 3.02 and 3.14 Å. A site of Sn is empty, and around it S–S is 3.77 Å, against 3.96 Å in the perfect sheet. The two sites are 2.57 Å apart."}, {"method": "r²SCAN+rVV10, roughly, in the small cell", "above_the_lowest_eV": 0.02, "net_spin_μB": 1, "structure": "One In lies 0.60 Å inwards and 0.14 Å sideways from a site of Sn, with 2 S at 2.78 and 2.80 Å and 1 Sn at 3.23 Å. A site of S is empty, and around it Sn–Sn is 3.69 Å, against 3.96 Å in the perfect sheet. The two sites are 2.57 Å apart."}, {"method": "r²SCAN+rVV10, roughly, in the small cell", "above_the_lowest_eV": 0.03, "net_spin_μB": 1, "structure": "One In lies 0.78 Å outwards and 0.08 Å sideways from a site of Sn, with 2 S at 2.81 Å. A site of S is empty, and around it Sn–Sn is 3.51 Å, against 3.96 Å in the perfect sheet. The two sites are 2.57 Å apart."}], "run_times": ["r²SCAN+rVV10 single point in our DFT code (48 atoms): 20 s on 4 vCPUs (AMD EPYC).", "r²SCAN+rVV10 rough relaxations of the search, up to eight in turn, in our DFT code, 17 runs (47 atoms): 127 to 4,936 s each on 4 vCPUs (AMD EPYC 9755).", "relaxations with a learned potential, and not DFT (47 atoms): 2 s on one shared H100.", "r²SCAN+rVV10 single point in our DFT code, 7 runs (99 to 100 atoms): 27 to 170 s each on 16 vCPUs (AMD EPYC, AMD EPYC 9755).", "r²SCAN+rVV10 relaxation in our DFT code, 11 runs (99 atoms): 102 to 452 s each on 16 vCPUs (AMD EPYC 9755, Intel Xeon 6975P-C).", "HSE06 single point in our DFT code (100 atoms): 14 s on one H100.", "HSE06 relaxation in our DFT code, 19 runs (99 atoms): 11 to 46 s each on one H100.", "HSE06 search for a lower electronic state in our DFT code, 8 runs (99 atoms): 26 to 33 s each on one H100.", "r²SCAN+rVV10 search for a lower electronic state in our DFT code, 6 runs (99 atoms): 206 to 487 s each on 16 vCPUs (AMD EPYC 9755, Intel Xeon 6975P-C).", "screened hybrid single point in our DFT code (100 atoms): 29 s on one H100.", "screened hybrid single point with a search for a lower electronic state in our DFT code, 5 runs (99 atoms): 39 to 97 s each on one H100.", "rev-vdW-DF2 single point in our DFT code (100 atoms): 29 s on 16 vCPUs (AMD EPYC).", "rev-vdW-DF2 relaxation with a search for a lower electronic state in our DFT code, 5 runs (99 atoms): 127 to 592 s each on 16 vCPUs (AMD EPYC 9755).", "r²SCAN+rVV10 spin–orbit single point in our DFT code (100 atoms): 15 s on one H200.", "r²SCAN+rVV10 spin–orbit single point with a search for a lower electronic state in our DFT code, 5 runs (99 atoms): 11 to 29 s each on one H100."]}